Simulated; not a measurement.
{"formula": "HfZrO4", "space_group": "Cmmm", "property": "point defect", "of": {"defect": "Ge on Zr's site"}, "method": {"name": "r²SCAN supercell at one k-point, searched from several starting structures in PBEsol, corrected for its size, and set against HSE06's band edges, with the energies of the states that are stable or nearly so from a larger supercell of 144 atoms", "program": "VASP 6.6.1, with our DFT code for the band edges and the permittivity, and pydefect 0.10.1 for the correction", "known_error": "This sort of defect wasn't checked systematically, but donors' levels deeper than 0.1 eV were 0.4 eV from measured ones on average, and anion vacancies' 0.6 eV, and localised holes were up to 0.8 eV too deep; formation energies were 0.5 eV off for Schottky and Frenkel pairs, nearly all in halides, and a like calculation of neutral oxygen vacancies was 0.8 eV off; those tests had no larger supercell."}, "notes": ["Charges from +2 to −2 were calculated, in a supercell of 72 atoms whose images lie 9.7 Å apart. There, at one mean-value k-point, away from Γ, VASP relaxed 23 defect structures with PBEsol, and then, with r²SCAN, the best at each charge that the defect held. A relaxation stops, often at its first step in the second functional, once it is predicted to gain under 4 meV more in the first or 8 meV in the second, and that gain is counted. One that runs out of steps may have up to 50 meV left. The size correction (after Kumagai and Oba) uses a static permittivity of 27 to 32 by axis.", "An electron that might trap itself beside it wasn't sought. Only the nearest neighbours are listed, so longer bonds may be left out. HSE06 often makes so wide a gap too narrow, by a few tenths of an eV or, in the widest, by over 2 eV, so levels may lie further from one edge or both than is given, and one just inside the true gap may be missed. The edges' error also passes into the formation energies of charged states, and of those with a shallow or localised carrier.", "The remaining notes are on the crystal's structure and ground state.", "The gap in r²SCAN is typically 20 to 30% too narrow, by our tests."], "caution": "Some of these results are doubtful; see the notes after them.", "structure": {"cell": {"a": 6.856, "b": 6.871, "c": 3.238}, "sites": [["Hf", "2a", 0, 0, 0], ["Zr", "2c", 0.5, 0, 0.5], ["O", "4g", 0.3043, 0, 0], ["O", "4j", 0, 0.1935, 0.5]], "relaxed_in": "r²SCAN", "starting_structure": "a calculated one from the Materials Project"}, "values": {"host_band_gap_eV": 5.3, "stable_charges": [1, 0, -2], "transition_levels": [{"charges": "+1/0", "above_valence_band_eV": 0.73, "below_conduction_band_eV": 4.57, "kind": "hole localised at the defect"}, {"charges": "0/-2", "above_valence_band_eV": 3.9, "below_conduction_band_eV": 1.4}], "formation_energy_with_fermi_level_at_valence_band_top_eV": {"+2": 0.41, "+1": 0.17, "0": 0.9, "-1": 5.21, "-2": 8.69}, "formation_energy_with_fermi_level_in_mid_gap_eV": 0.9, "growth_for_these_energies": {"favours_the_defect": "most", "chemical_potentials_from_elements_at_0_K_eV": {"Ge": 0.0, "Zr": -5.65}, "in_equilibrium_with": ["the phases into which the crystal would decompose, in its place", "solid ZrO₂ from the Materials Project", "solid ZrGeO₄ from the Materials Project"]}, "unpaired_electrons": {"+1": 1, "0": 0, "-2": 0}, "capture_of_a_carrier": {"charge_before": -2, "captures": "hole", "zero_phonon_line_eV": 3.48, "relaxation_energy_eV": 1.22, "mean_phonon_energy_meV": 60, "huang_rhys_factor": 20.4, "classical_barrier_to_nonradiative_capture_eV": 1.04, "emission_peak_if_radiative_eV": 2.25, "emission_width_at_300_K_eV": 0.7}}, "ground_state": {"method": "r²SCAN", "program": "our DFT code", "energy_above_hull_meV_per_atom": 52, "magnetic_order": "none"}, "notes_on_the_results": {"notes": ["Aligned by the mean electrostatic potential, HSE06's valence-band top lies 0.70 eV below r²SCAN's, and its conduction-band bottom 0.43 eV above r²SCAN's, whose gap is 4.17 eV with the supercell's settings. These values leave out spin–orbit coupling, which hardly changes the ground state's gap. Unless it is said below, a deep level stays put while those edges move, so its depth changes by that edge's shift.", "With r²SCAN, VASP also relaxed the states that are stable or nearly so in a larger supercell, of 144 atoms whose images lie 13.7 Å apart, and corrected them likewise. That changed their energies by +0.09 eV at +2, −0.03 eV at +1 with the hole trapped, −0.02 eV at 0, +0.01 eV at −1 and +0.04 eV at −2. The results include those changes, while the structures, the relaxation that follows a capture and any other state's energy are the first cell's. Counting from the valence-band top, the first cell alone gave (+1/0) at 0.71 eV; (0/−2) at 3.87 eV.", "At the level (+1/0) the hole is localised on a single O (one with 1 Ge and 2 Hf neighbours). Its energy is taken from the orbital that it empties, in the distorted cell with that orbital filled, since r²SCAN would spread it out, and moves with the valence-band top from r²SCAN to HSE06. The level (0/−2) takes more than one electron at once (negative U), and there the charge −1 lies 0.42 eV higher.", "At a charge of 0, it has 6 O at 1.95 to 1.99 Å, where Zr had 6 O at 2.10 Å. At a charge of −2, it has 6 O at 2.16 to 2.29 Å, where Zr had 6 O at 2.10 Å. At a charge of +1 the defect has the localised hole. 78% of its orbital is on one O. The O's bond to Ge, of 1.98 Å, lengthens by 0.07 Å, and its 2 bonds to Hf, of 2.13 Å, lengthen by 0.19 Å.", "At a charge of +2 it or the atoms near it can rearrange, but the best such structure that was found misses being stable by 0.24 eV where it comes nearest: it has 6 O at 1.83 to 2.09 Å, where Zr had 6 O at 2.10 Å, and lies 0.3 Å off the site, and one O atom has moved 1.0 Å off its site, and two O have formed a bond of 1.54 Å.", "These energies put the crystal 52 meV per atom above its competing phases of other formulas, so it is taken as level with them, which narrows the chemical potentials' range or fixes them.", "At a charge of −2 the defect can capture a hole from the valence-band top, which frees 3.48 eV. The atoms then move, by 2.0 amu^½ Å in mass-weighted distance, and give 1.22 eV to phonons, so the emission peaks at 2.25 eV. Of that relaxation, 0.33 eV is the correction for the cell's size, mostly for the ions' polarisation beyond it. The motion and its forces are only those within the cell. By the forces that set off that motion, the phonons' mean energy is 60 meV, and so the Huang–Rhys factor is 20. That makes the band 0.64 eV wide at half its height in the cold, and 0.70 eV at 300 K. The two states' parabolas cross 1.0 eV up, which is the classical barrier to capture without light. Any error in HSE06's gap passes into these energies. This capture is at the level (−1/−2), 3.48 eV above the valence-band top and 1.82 eV below the conduction-band bottom. That isn't among the levels above, since the state at a charge of −1 misses being stable by 0.42 eV where it comes nearest. In that state, with one unpaired electron and 37% of the atoms' spin on one Ge, it has 6 O at 2.09 Å, where Zr had 6 O at 2.10 Å. Stiff modes rule the phonons' mean energy, so the Huang–Rhys factor is a lower bound. The hole is taken from its band's edge, though by this method it first traps itself in this crystal, by 0.34 eV, which would lower the zero-phonon line by as much. In our tests in GaN, this method's emission peaks were 0.15 to 0.9 eV too low.", "By this method a hole also traps itself in the perfect crystal, by 0.34 eV, so no more than the rest of its depth binds it to the defect.", "O₂ is taken as no richer than at 1000 K and 1 bar, and all else is at 0 K. With the Fermi level less than 0.95 eV below the conduction-band bottom its energy is below zero, so it would form until it had pushed the Fermi level back. No growth is in equilibrium with so unstable a crystal. Its own atoms' chemical potentials are on average 0.05 eV higher than those that are used, and one element's may be many times that, which would shift the formation energies, but not the levels.", "The functionals r²SCAN, HSE06 and DD-RSH-CAM agree that this defect can turn positive (a donor level) or negative (an acceptor level), but not on its charges: in r²SCAN it is stable at a charge of +1, 0 and −2; in HSE06 and DD-RSH-CAM at +2, +1, 0 and −2. A level counts here however deep it is, and needn't dope the crystal. Of the levels that can be compared, (+1/0) differs most: r²SCAN, HSE06 and DD-RSH-CAM put it 14%, 9% and 25% of the way up their gaps, and differ by 16% of the gap. These results aren't independent: each hybrid starts from r²SCAN's structures and spins and tries no other charge, and r²SCAN takes HSE06's band edges.", "Across a series of dopants on Zr's site in this crystal, r²SCAN, HSE06 and DD-RSH-CAM agree on the trend of the levels that all three give as values. Among 10 dopants, 11 pairs of those levels have the same charges and lie at least 5% of the gap apart in some functional, and all three put 11 of these pairs in the same order. That leaves out any level that one of them doesn't settle, on which they may agree less. On whether a dopant can turn positive, negative, both or neither anywhere in the gap, they agree for 6 of the 8 whose stable charges all three give.", "The remaining notes are on the crystal's structure and ground state.", "Another structure of this formula, one from the Materials Project in space group I4_1md, lies 15 meV per atom below the crystal."]}, "run_times": {"this_property": ["Our DFT code, r²SCAN single point (6 atoms, 128 k-points): 6 s on 4 vCPUs (AMD EPYC).", "Our DFT code, HSE06 single point (6 atoms, 64 k-points): 6 s on 16 vCPUs (AMD EPYC).", "Our DFT code, r²SCAN single point with band energies (6 atoms, 216 k-points, bands at 4 k-points): 4 s on 4 vCPUs (AMD EPYC).", "Our DFT code, r²SCAN DFPT Γ-point phonons, permittivity and Born charges with their ground state (6 atoms, 128 k-points, further k-points of its own for the field's response): 28 s on 4 vCPUs (AMD EPYC).", "pydefect, finite-size charge corrections, 34 runs: 2 to 3 s each on 4 vCPUs, summing to 80 s.", "Its runs, timed or not, include those on the perfect crystal, and any on an element, but not those behind its hull of competing phases."]}}